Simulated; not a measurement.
{"formula": "Mg7Al", "space_group": "Fm-3m", "property": "orbital make-up of the electronic states", "method": {"name": "r²SCAN, with Löwdin's projections of the states", "program": "our DFT code", "known_error": "In our tests on 61 crystals, our DFT code and VASP agreed within 0.05 eV on a centre and 1 point on a share nine times in ten, but another choice of orbitals often changes a share by 10 to 60% of itself, and typically moves a centre by 0.1 eV, or by 0.3 for an early metal's d and 0.7 for a metal's p."}, "notes": ["Our DFT code projects the states on free atoms' orbitals, made orthogonal by Löwdin's method, and our own script averages over energy, so counts and shares are approximate.", "A shell's centre is the mean energy of the middle 80% of its filled states, over all its element's atoms, and its marks are the means around their 10% and 90% points. Its count includes its share of the bonds, so a formally empty shell has one too.", "Energies are from the Fermi level, and states are counted down to −17 eV. A shell may have gaps between its marks, so its centre is a mean and needn't be a level. Weight in a distant band can pull a mark far out, and the centre too.", "Densities of states are of both spins, and are converged to about 5%, except beside narrow peaks and in dips. Those at the Fermi level are averaged over about 0.1 eV, so beside a steep edge they take in its tail."], "caution": "Some of these results are doubtful; see the notes after them.", "structure": {"cell": {"a": 8.855}, "sites": [["Mg", "4a", 0, 0, 0], ["Mg", "24d", 0, 0.25, 0.25], ["Al", "4b", 0.5, 0.5, 0.5]], "relaxed_in": "r²SCAN", "starting_structure": "a calculated one from the Alexandria database"}, "values": {"filled_shells": {"Al 3p": {"electrons_per_atom": 3.4, "centre_eV": -2.57, "lower_mark_eV": -5.1, "upper_mark_eV": -0.5}}, "states_at_the_fermi_level_per_eV_per_atom": 0.39, "mean_states_per_eV_per_atom_in_ranges_from_the_fermi_level": {"−1.5 to 0 eV": 0.39, "−0.3 to 0 eV": 0.41, "0 to 0.3 eV": 0.39, "0 to 1.5 eV": 0.42}, "shares_at_the_fermi_level_percent": {"Al 3p": 18, "the rest": 82}, "states_at_the_fermi_level_per_eV_per_atom_of_its_element": {"Al 3p": 0.55}}, "ground_state": {"method": "r²SCAN", "program": "our DFT code", "energy_above_hull_meV_per_atom": 36, "magnetic_order": "none"}, "notes_on_the_results": {"notes": ["Within 1.5 eV of the Fermi level the density of states, per eV and atom and averaged over about 0.1 eV, is highest (0.48) at +1.20 eV. Within 1.5 eV of the Fermi level it is lowest (0.34) at −0.80 eV.", "The rest of the states lies in shells that aren't named, such as most elements' outer s, or in no orbital, as between the atoms. At the Fermi level it is so large that the named shells are a poor description. Most metals' empty p shells aren't projected on, so their neighbours' counts and shares take in part of that weight.", "The remaining notes are on the crystal's structure and ground state.", "Another structure of this formula, one from the Materials Project in space group P-6m2, lies 15 meV per atom below the crystal."]}, "run_times": {"this_property": ["Our DFT code, r²SCAN single point with density of states (8 atoms, 7×7×7 k-mesh, 13×13×13 k-mesh for the density of states): 26 s on 4 vCPUs (Intel Xeon)."]}}